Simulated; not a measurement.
{"formula": "BaTa2O6", "space_group": "P-31m", "property": "relaxed structure and formation energy", "method": {"name": "r²SCAN", "program": "dft", "known_error": "On oxides and halides in our tests, it missed measured formation enthalpies by 0.07 eV per atom and volumes by 1% on average. Its competing phases and elements may have used any of our builds. Put on one zero, their energies agreed within 0.13 meV per atom in nine of ten, but about one magnetic run in fifty ended in another state."}, "notes": ["A learned potential took the relaxation's first steps, and DFT finished it. No distortion of lower symmetry was looked for, except any that an order of spins or orbitals brings, so the crystal may be unstable against one.", "The values with spin–orbit coupling rest on a further run, with no atom moved. All the others leave it out.", "The hull is built from a list of measured and predicted phases of these elements, in the same method. Most of those were relaxed by a learned potential and then loosely by DFT, which in a few left the potential's cell as it was.", "In our tests the cohesive energies of 22 transition metals missed by 0.4 eV per atom on average, and a compound carries its elements' errors in proportion.", "The formation energy is relative to bcc Ba, bcc Ta and O₂ molecules.", "In a wide-gap oxide of Ti, V, Nb, Ta, Mo or W, the gap in r²SCAN is typically 0 to 15% below the measured edge of absorption, by our tests."], "values": {"formation_energy_eV_per_atom": -3.266, "energy_above_hull_meV_per_atom": 17, "cohesive_energy_eV_per_atom": 7.15, "band_gap_eV": 4.86, "gap_is_direct": false, "least_direct_gap_eV": 4.99, "density_g_per_cm3": 7.02, "volume_Å3_per_atom": 15.65, "magnetic_order": "none", "formation_energy_with_spin_orbit_eV_per_atom": -3.263, "band_gap_with_spin_orbit_eV": 4.81, "least_direct_gap_with_spin_orbit_eV": 4.93, "dimensions_of_bonding": 3, "is_polar": false, "nearest_neighbours_Å": {"Ta–O": 1.99, "Ba–O": 2.73}, "neighbours": {"Ba": "6 O at 2.73 Å [BaO₆ octahedron, angles 84 to 96°; 6 more O at 3.67 Å]", "Ta": "6 O at 1.99 Å [TaO₆ octahedron, angles 78 to 102°]", "O": "2 Ta at 1.99 Å (102° apart) and 1 Ba at 2.73 Å"}, "shortest_distances_of_other_pairs_Å": {"Ta–Ta": 3.09}, "lowest_mixture_of_other_formulas": [{"formula": "BaTa4O11", "space_group": "R32", "share_of_atoms": 0.667, "formation_energy_eV_per_atom": -3.197, "structure_is_by_analogy": true}, {"formula": "Ba5Ta4O15", "space_group": "P-3m1", "share_of_atoms": 0.333, "formation_energy_eV_per_atom": -3.315, "structure_is_from": "the Materials Project"}], "energy_above_that_mixture_meV_per_atom": -30}, "measured": ["Measured on BaTa2O6 (orthorhombic): band gap 4.1 eV.", "Measured on BaTa2O6 (tetragonal, P4/mbm): band gap 3.8 eV.", "Measured on BaTa2O6 (hexagonal, P6/mmm): density 7.65 g/cm³ (experimental density)."], "structure": {"cell": {"a": 5.351, "c": 5.679}, "sites": [["Ba", "1a", 0, 0, 0], ["Ta", "2d", "1/3", "2/3", 0.5], ["O", "6k", 0.3953, 0, 0.303]], "relaxed_in": "r²SCAN", "before_relaxation": {"source": "a calculated one from the Alexandria database", "space_group": "P-31m", "cell": {"a": 5.399, "c": 5.756}, "sites": [["Ba", "1a", 0, 0, 0], ["Ta", "2d", "1/3", "2/3", 0.5], ["O", "6k", 0.3942, 0, 0.3041]]}}, "notes_on_the_results": {"notes": ["Through its 6 O, Ba shares corners with 12 Ta. Through its 6 O, Ta shares edges with 3 Ta, and corners with 6 Ba.", "The crystal lies 17 meV per atom above another structure of this formula, one built by analogy with a form of BaNb₂O₆, in space group Pbam. That structure has a formation energy of −3.283 eV per atom and 13.9 Å³ per atom, and is listed with 18 atoms in its primitive cell. On its own mesh of k-points, that structure's gap is 3.5 eV in r²SCAN.", "The relaxed crystal is itself among the listed phases, one from Alexandria.", "No moments survive from a start with parallel spins.", "The band gap is indirect, from Γ to M. The least direct gap lies at Γ."]}, "run_times": {"relaxation_and_ground_state": ["The learned potential PET-MAD, first guess at the structure, which DFT may not use (9 atoms): 11 s on 4 vCPUs (AMD EPYC).", "r²SCAN single point, 3 runs (9 atoms): from 5 s (4×4×4 k-mesh) to 8 s (7×7×7 k-mesh) on 4 vCPUs, summing to 19 s.", "r²SCAN relaxation (9 atoms, 81 k-points, 5 steps): 5 s on 4 vCPUs (AMD EPYC 9R45).", "r²SCAN single point with band energies, 3 runs (9 atoms, 81 k-points): from 7 s (bands at 21 k-points) to 10 s (bands at 66 k-points) on 4 vCPUs (AMD EPYC), summing to 25 s.", "r²SCAN+SOC single point with band energies (9 atoms, 4×4×4 k-mesh, bands at 9 k-points): 11 s on 4 vCPUs (AMD EPYC).", "Together these used 4.7 vCPU-minutes."]}}